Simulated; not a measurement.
{"formula": "CaCu2Ge2", "space_group": "I4/mmm", "property": "relaxed structure and formation energy", "method": {"name": "r²SCAN", "program": "dft", "known_error": "On alloys and other crystals with few anions or none in our tests, it missed measured formation enthalpies by 0.05 eV per atom and volumes by 1.5% on average."}, "notes": ["A learned potential took the relaxation's first steps, and DFT finished it. No distortion of lower symmetry was looked for, except any that an order of spins or orbitals brings, so the crystal may be unstable against one.", "The hull is built from a list of measured and predicted phases of these elements, in the same method. Most of those were relaxed by a learned potential and then loosely by DFT, which in a few left the potential's cell as it was.", "In our tests the cohesive energies of 22 transition metals missed by 0.4 eV per atom on average, and a compound carries its elements' errors in proportion.", "The states at the Fermi level are averaged over about 0.1 eV.", "The formation energy is relative to fcc Ca, fcc Cu and diamond Ge.", "Our list of phases has no other structure of this formula, so none was compared."], "structure": {"cell": {"a": 4.114, "c": 10.177}, "sites": [["Ca", "2a", 0, 0, 0], ["Cu", "4d", 0, 0.5, 0.25], ["Ge", "4e", 0, 0, 0.3778]], "relaxed_in": "r²SCAN", "before_relaxation": {"source": "a calculated one from the Materials Project", "space_group": "I4/mmm", "cell": {"a": 4.118, "c": 10.159}, "sites": [["Ca", "2a", 0, 0, 0], ["Cu", "4d", 0, 0.5, 0.25], ["Ge", "4e", 0, 0, 0.3774]]}}, "values": {"formation_energy_eV_per_atom": -0.414, "energy_above_hull_meV_per_atom": 0, "cohesive_energy_eV_per_atom": 3.94, "band_gap_eV": 0.0, "states_at_fermi_level_per_eV_per_atom": 0.3, "unenhanced_sommerfeld_coefficient_mJ_per_K2_per_mol_of_atoms": 0.7, "density_g_per_cm3": 6.02, "volume_Å3_per_atom": 17.22, "magnetic_order": "none", "dimensions_of_bonding": 3, "is_polar": false, "nearest_neighbours_Å": {"Cu–Ge": 2.43, "Ca–Ge": 3.16}, "neighbours": {"Ca": "8 Ge at 3.16 Å and 8 Cu at 3.27 Å", "Cu": "4 Ge at 2.43 Å, 4 Cu at 2.91 Å and 4 Ca at 3.27 Å", "Ge": "4 Cu at 2.43 Å, 1 Ge at 2.49 Å and 4 Ca at 3.16 Å"}, "lowest_mixture_of_other_formulas": [{"formula": "Ca2CuGe3", "space_group": "Fmmm", "share_of_atoms": 0.494, "formation_energy_eV_per_atom": -0.593, "structure_is_from": "Alexandria"}, {"formula": "CaCu9Ge4", "space_group": "I4/mcm", "share_of_atoms": 0.494, "formation_energy_eV_per_atom": -0.151, "structure_is_by_analogy": true}, {"formula": "Ge", "share_of_atoms": 0.012}], "energy_above_that_mixture_meV_per_atom": -46}, "notes_on_the_results": {"notes": ["The relaxed crystal is itself among the listed phases, one from the Materials Project, and the Materials Project or the COD lists a sample in its space group.", "No lower state came from starting with parallel spins."]}, "run_times": {"relaxation_and_ground_state": ["r²SCAN single point, 5 runs (5 atoms): from 4 s (400 k-points, light settings) to 15 s (400 k-points, spin-polarised, light settings) on 4 vCPUs (AMD EPYC), summing to 48 s.", "r²SCAN relaxation (5 atoms, 512 k-points, 5 steps): 21 s on 4 vCPUs (AMD EPYC).", "r²SCAN relaxation (5 atoms, 1,125 k-points, 4 steps): 17 s on 16 vCPUs (AMD EPYC).", "r²SCAN single point with band energies (5 atoms, 512 k-points, bands at 284 k-points): 8 s on 4 vCPUs (AMD EPYC).", "Together these used 9.7 vCPU-minutes."]}}